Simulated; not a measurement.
{"formula": "Fe5Al3B2", "space_group": "P4/mbm", "property": "altermagnetism and spin splitting", "method": {"name": "r²SCAN", "program": "dft", "known_error": "Its classing of a given order agreed with a second analysis for all 137 antiferromagnets in our tests, so it is as sure as the calculated order and structure."}, "notes": ["The remaining notes are on the crystal's structure and ground state.", "r²SCAN puts the magnetic metals Cr, Fe and Co too low in energy beside many of their compounds, so one that has been made can seem unstable, most of all where that element is among its competing phases.", "r²SCAN can give a metal moments that are too large, or that the real one lacks, and can choose the wrong order."], "structure": {"cell": {"a": 8.658, "c": 2.866}, "sites": [["Fe", "2c", 0, 0.5, 0.5], ["Fe", "8j", 0.0664, 0.2182, 0.5], ["Al", "2a", 0, 0, 0], ["Al", "4g", 0.1773, 0.6773, 0], ["B", "4g", 0.3761, 0.8761, 0]], "relaxed_in": "r²SCAN", "starting_structure": "a calculated one from the Alexandria database"}, "values": {"is_altermagnet": false, "largest_spin_moment_within_a_sphere_μB": 1.86, "best_other_order_less_best_altermagnet_meV_per_magnetic_atom": -94}, "ground_state": {"method": "r²SCAN", "program": "dft", "energy_above_hull_meV_per_atom": 114, "magnetic_order": "antiferromagnetic"}, "notes_on_the_results": {"notes": ["In the calculated order, spins are parallel out to 2.79 Å, and opposed in all of the Fe1–Fe1 pairs at 2.87 Å and in all of the Fe2–Fe2 pairs at 2.87 Å. An element's sites are numbered as they come in the structure. The real crystal's pattern can be another.", "It isn't an altermagnet, since a translation takes one spin's atoms to the other's, which makes the two spins' bands the same at every k-point. Of the orders that were searched, the best altermagnet lies 94 meV per Fe higher. That compares the best order of each sort on the structure and k-points of the search's rougher runs, and so leaves out what each gains by relaxing."]}}